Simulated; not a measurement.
{"title": "On ScF₃(100) at its fivefold site, TiCl₄ hands one Cl to one Sc atom, and leaves with one of the surface's halogen atoms", "sort": "barrier of a ligand exchange", "process": "A model of a step in thermal atomic layer etching. Materials and reagents are varied systematically, so this pair needn't be a known or workable etch.", "equation": "F* + TiCl₄ → Cl* + TiFCl₃", "notation": "A star marks what is bound to the surface. Each gas is the one written molecule, though some would condense or form dimers, as those of Al and Ga do strongly.", "surface": "ScF₃(100) at its fivefold site. The reacting atom is one of the top Sc atoms, chosen for its low coordination. It starts with 5 F as neighbours, of which no F is terminal. Only paths that hand the ligand to that atom were searched.", "series": [{"series": "On fluorides and fluorinated surfaces, TiCl₄ hands one Cl to a metal atom, and leaves with one of the surface's halogen atoms", "what_changes": "the surface", "here": "ScF₃(100) at its fivefold site"}, {"series": "On ScF₃(100) at its fivefold site, a reagent hands one Cl to one Sc atom, and leaves with one of the surface's halogen atoms", "what_changes": "the reagent", "here": "TiCl₄"}, {"series": "On ScF₃(100) at its fivefold site, MCl₄ hands one Cl to one Sc atom, and leaves with one of the surface's halogen atoms", "what_changes": "the central atom M", "here": "Ti"}, {"series": "On ScF₃(100) at its fivefold site, TiCl₄ hands one Cl after another to one Sc atom", "what_changes": "the number that the atom has already", "here": 0}, {"series": "On ScF₃(100) at its fivefold site, TiL₄ hands one L to one Sc atom, and leaves with one of the surface's halogen atoms", "what_changes": "the ligand L", "here": "Cl"}], "method": {"slab": "The slab was cut from the crystal, at r²SCAN+rVV10's lattice, as a stoichiometric and nonpolar one whose ending the learned potential PET-MAD chose. Both its sides were relaxed in r²SCAN+rVV10 before its lowest atoms were held. For this record DFT relaxed all but the 35 held atoms of the slab's 120 (Sc₃₀F₉₀), in a periodic cell of 12.72 by 12.72 Å at 90° (1.62 nm²) that is 27.5 Å high.", "dft": "Plane-wave PAW DFT, with a cutoff of 570 eV (around which the plane waves fade out), the Γ point alone, Gaussian smearing of 0.02 eV and a dipole correction. Each gas is one molecule in a box, at the same cutoff. Structures were converged on r²SCAN+rVV10's own forces, to 0.03 eV/Å unless a doubt says otherwise, by our optimiser, in which a learned potential only chooses the next point. Each energy is then a single point with a search for lower electronic states, magnetic ones included. The values in HSE06-D3(BJ), rev-vdW-DF2, RPBE and ωB97M-V are such single points on r²SCAN+rVV10's structures, and not those methods' own minima or saddles. RPBE has no dispersion term, so can put a state that dispersion binds, as it does a large adsorbed molecule, far too high.", "search": "Paths were searched with the potential PET-MAD (PET-MAD-S 1.6, learned from r²SCAN without spin), with D3(BJ) added. From 64 choices of reacting atoms it relaxed 242 poses with the bonds half made, tried to climb from 46 of them to saddles, and drove the bonds from 20 other starts, and found 20 paths, repeats included. The choices were of these sorts: Ti goes to a bridging F of the same Sc atom; Ti goes to a terminal F that isn't bonded to that Sc atom. 4 of the lowest paths were then tried in DFT. The record gives one that runs downhill from the gas if there is one, and otherwise the lowest, preferring those without side reactions. Each saddle has a negative curvature in DFT, and was followed down on both sides. A lower path, or another reaction altogether, may exist. Any barrier between the gas and the path's start wasn't searched for in DFT. Where a path's products lie above its saddle, it was ranked mostly by their energy in the potential. The potential also searched for deeper bound states, from about 30 starts in which the ligand had already passed.", "zero_point_terms": "They are harmonic, from the vibrations of 13 atoms at and around the reacting bonds, with all the others held.", "warnings": "The optimiser's points go through the program's interface for dynamics, which can warn of a trajectory's energy whenever the search jumps to an unrelated structure. A real change of electronic state at a given structure shows against its single point, and is then listed as a doubt."}, "known_errors": ["This sort missed our check against the temperatures at which chlorosilanes begin to exchange Cl for F on fluoride powders, which tests only an order. Over 14 cases, the path's highest point over the free reagent in r²SCAN+rVV10 put 16 of 22 like pairs (73%) in the measured order, where the mark was 75% and chance gives 50%. No other reagent or sort of surface was tested. Si(CH₃)₄, which doesn't react, lay above SiCl₄ on 5 of the 5 fluorides that have both values, where the mark was 5 of 6. No single step's measured barrier was found.", "A search with twice the effort and another seed led DFT to a highest saddle or a product over 0.1 eV lower in 8 of 28 repeated cases (by up to 1.19 eV), and to another sort of outcome in 3. On bare oxides alone, it found a lower one in 4 of 7. A finer k-mesh changed 14 cases' energies by 0.003 eV on average (0.4% of their mean size), and by at most 0.01.", "Molecules and crystals passed our check of the changes between like cases, against measured or tabulated enthalpies, which include the vibrations that these energies lack. r²SCAN+rVV10's mean errors, with their shares of the enthalpies' mean size, were 0.17 eV (5%) for 19 sublimations of halides, 0.10 eV (9%) for 13 gaseous dimers and adducts, 0.31 eV (33%) for 9 gas reactions that each exchange two to four F for Cl (half of it from InF₃ alone) and 0.33 eV (35%) for 4 reactions that form gaseous acetylacetonates. In the first two groups its values mostly lie above the enthalpies. On r²SCAN+rVV10's structures the four shares were 4, 8, 50 and 52% in HSE06-D3(BJ); 11, 10, 39 and 46% in rev-vdW-DF2; 43, 42, 41 and 53% in RPBE; 4, 5, 35 and 24% in ωB97M-V.", "Energies are electronic ones, extrapolated to no smearing, with no zero-point, thermal or entropy terms and no spin–orbit coupling. They hold for this slab and coverage, and the slab's size wasn't varied for this case."], "reacting_bonds": {"site_and_mechanism": "Ti goes to a terminal F that isn't bonded to that Sc atom", "bonds_to_form": ["Cl124–Sc23", "Ti121–F115"], "bonds_to_break": ["Ti121–Cl124"]}, "outcome": "Two saddles were found on the path. This path's largest rise is from the adsorbed complex to the products apart. Off this path, a larger rise is the leaving molecule's desorption (with any later settling of the surface), after the exchange, from the most strongly bound state that a separate search found.", "values": [{"quantity": "barrier", "definition": "The energy of saddle 2 less that of the adsorbed complex. It's the path's largest rise from a minimum to a later saddle. The path itself starts 0.21 eV above the latter, and no barrier between those two was calculated.", "eV": {"r²SCAN+rVV10": 0.79, "HSE06-D3(BJ)": 0.73, "rev-vdW-DF2": 0.63, "RPBE": 0.35, "ωB97M-V": 0.79}, "agreement": "The slab's 4 methods with dispersion span 0.16 eV, or 20% of r²SCAN+rVV10's value.", "zero_point_term_to_add_eV": {"r²SCAN+rVV10": -0.01}}, {"quantity": "saddle's energy from the gas", "definition": "The energy of saddle 2 less that of the reactants apart. It's negative where the saddle lies below the gas's level.", "eV": {"r²SCAN+rVV10": -0.94, "HSE06-D3(BJ)": -0.87, "rev-vdW-DF2": -0.6, "RPBE": 0.4, "ωB97M-V": -0.99}, "agreement": "The slab's 4 methods with dispersion agree on the sign, and span 0.39 eV, or 41% of r²SCAN+rVV10's value. RPBE, without dispersion, has the opposite sign to r²SCAN+rVV10.", "zero_point_term_to_add_eV": {"r²SCAN+rVV10": 0.02}}, {"quantity": "reverse barrier", "definition": "The energy of saddle 1 less that of intermediate 1. It's the largest such rise on the way back from the path's end. Each method takes its own largest such value, among the sound states that it calculated, so in HSE06-D3(BJ), rev-vdW-DF2, RPBE and ωB97M-V it's from the path's end to saddle 2.", "eV": {"r²SCAN+rVV10": 0.03, "HSE06-D3(BJ)": 0.03, "rev-vdW-DF2": 0.03, "RPBE": 0.11, "ωB97M-V": 0.02}, "agreement": "The slab's 4 methods with dispersion span 0.01 eV.", "zero_point_term_to_add_eV": {"r²SCAN+rVV10": -0.01}}, {"quantity": "largest rise", "definition": "Each method's own largest rise from one state to a later one, between the reactants and the products, among the path's states that it calculated. In r²SCAN+rVV10 it's from the adsorbed complex to the products apart.", "eV": {"r²SCAN+rVV10": 1.56, "HSE06-D3(BJ)": 1.5, "rev-vdW-DF2": 1.16, "RPBE": 0.57, "ωB97M-V": 1.52}, "agreement": "The slab's 4 methods with dispersion span 0.40 eV, or 26% of r²SCAN+rVV10's value.", "zero_point_term_to_add_eV": {"r²SCAN+rVV10": -0.03}}, {"quantity": "adsorption energy", "definition": "The energy of the adsorbed complex less that of the reactants apart. It's negative where the gas binds. That state is a chemically bound adduct, with Ti121–F115 formed. Only places near the reacting sites were searched.", "eV": {"r²SCAN+rVV10": -1.74, "HSE06-D3(BJ)": -1.6, "rev-vdW-DF2": -1.23, "RPBE": 0.05, "ωB97M-V": -1.78}, "agreement": "The slab's 4 methods with dispersion agree on the sign, and span 0.55 eV, or 32% of r²SCAN+rVV10's value. RPBE, without dispersion, has the opposite sign to r²SCAN+rVV10.", "zero_point_term_to_add_eV": {"r²SCAN+rVV10": 0.04}}, {"quantity": "reaction energy", "definition": "The energy of the products apart less that of the reactants apart. It's negative where the step releases energy. The surface after was relaxed from this path's end, and may not be in its lowest form.", "eV": {"r²SCAN+rVV10": -0.17, "HSE06-D3(BJ)": -0.1, "rev-vdW-DF2": -0.07, "RPBE": 0.08, "ωB97M-V": -0.25}, "agreement": "The slab's 4 methods with dispersion agree on the sign, and span 0.18 eV, or 106% of r²SCAN+rVV10's value. RPBE, without dispersion, has the opposite sign to r²SCAN+rVV10.", "zero_point_term_to_add_eV": {"r²SCAN+rVV10": 0.01}}, {"quantity": "reaction energy before anything leaves", "definition": "The energy of the path's end less that of the reactants apart.", "eV": {"r²SCAN+rVV10": -0.95, "HSE06-D3(BJ)": -0.9, "rev-vdW-DF2": -0.63, "RPBE": 0.29, "ωB97M-V": -1.01}, "agreement": "The slab's 4 methods with dispersion agree on the sign, and span 0.38 eV, or 40% of r²SCAN+rVV10's value. RPBE, without dispersion, has the opposite sign to r²SCAN+rVV10.", "zero_point_term_to_add_eV": {"r²SCAN+rVV10": 0.03}}, {"quantity": "desorption energy of what leaves", "definition": "The energy of the products apart less that of the path's end. It includes the surface's relaxation afterwards, and no barrier to it was searched for.", "eV": {"r²SCAN+rVV10": 0.78, "HSE06-D3(BJ)": 0.79, "rev-vdW-DF2": 0.56, "RPBE": -0.21, "ωB97M-V": 0.75}, "agreement": "The slab's 4 methods with dispersion agree on the sign, and span 0.23 eV, or 29% of r²SCAN+rVV10's value. RPBE, without dispersion, has the opposite sign to r²SCAN+rVV10.", "zero_point_term_to_add_eV": {"r²SCAN+rVV10": -0.02}}, {"quantity": "energy of the deepest bound state that a separate search found", "definition": "From the reactants apart. The potential proposed it, and DFT relaxed it. The way into it wasn't calculated. In it the exchange is done, and the molecule that is to leave is still adsorbed. It has the bonds Sc23–Cl124 2.62, Sc27–Cl125 2.65, Sc29–Cl122 2.63, Sc30–Cl124 2.55, F113–Ti121 1.91, F115–Ti121 1.77, Ti121–Cl122 2.35, Ti121–Cl123 2.15 and Ti121–Cl125 2.34 Å.", "eV": {"r²SCAN+rVV10": -1.98, "HSE06-D3(BJ)": -1.8, "rev-vdW-DF2": -1.41, "RPBE": -0.08, "ωB97M-V": -2.05}, "agreement": "The slab's 4 methods with dispersion agree on the sign, and span 0.64 eV, or 32% of r²SCAN+rVV10's value. RPBE, without dispersion, has the same sign as r²SCAN+rVV10."}, {"quantity": "rise from that state", "definition": "The energy of the leaving gas and the surface after the step, less that state's. It is the leaving molecule's desorption (with any later settling of the surface), after the exchange, from the most strongly bound state that a separate search found. It matters only if the molecule reaches that state. The other values count from the path's own states.", "eV": {"r²SCAN+rVV10": 1.8, "HSE06-D3(BJ)": 1.7, "rev-vdW-DF2": 1.34, "RPBE": 0.16, "ωB97M-V": 1.8}, "agreement": "The slab's 4 methods with dispersion span 0.46 eV, or 26% of r²SCAN+rVV10's value."}], "rate_constants": {"about": "log₁₀ of rates in s⁻¹ over one saddle at one site, by harmonic transition-state theory. Each takes its method's energies, and r²SCAN+rVV10's quantum vibrations of the atoms that the zero-point terms cover, with those under 50 cm⁻¹ raised to that. The spread is that of the methods with dispersion. It isn't the whole error, since tunnelling, other paths, anharmonic motion and the other atoms' entropy are left out. None is given where a barrier is too low for the theory, or from a molecule that the method binds by under 3kT. They haven't been checked against measurements, and aren't rates of growth or etching.", "tables": [{"of": "From the adsorbed complex over saddle 2. The molecule can desorb instead, so this doesn't rank gases by how readily they react. The products lie above this saddle, so the whole step can be far slower.", "rates": [{"celsius": 150, "log10_per_second": {"r²SCAN+rVV10": 4.0, "HSE06-D3(BJ)": 4.7, "rev-vdW-DF2": 5.9, "RPBE": null, "ωB97M-V": 4.0}, "spread_in_decades": 1.9}, {"celsius": 250, "log10_per_second": {"r²SCAN+rVV10": 5.8, "HSE06-D3(BJ)": 6.4, "rev-vdW-DF2": 7.4, "RPBE": null, "ωB97M-V": 5.9}, "spread_in_decades": 1.6}, {"celsius": 350, "log10_per_second": {"r²SCAN+rVV10": 7.0, "HSE06-D3(BJ)": 7.5, "rev-vdW-DF2": 8.3, "RPBE": null, "ωB97M-V": 7.1}, "spread_in_decades": 1.3}]}]}, "notes": ["The potential also found a route to the products apart with no saddle, whose top it puts at -0.2 eV, so the gas may be able to leave without crossing this one.", "The bond Ti121–F115 is already made at the path's start, so the reagent is chemically bound there, and any barrier to that bond's forming is unknown."], "states": {"about": "All of these are r²SCAN+rVV10's, unless a key names another method. An atom's number is its place in the cell, and a bonded neighbour is any atom within about 1.3 times the sum of the covalent radii, which at a saddle can be a mere contact. Energies count from the surface before the step, with any arriving gas far away. An imaginary wavenumber is from DFT's curvature along a direction that the optimiser's model gave, so its size is a lower limit. A slab's gap and edges are those of the whole thin slab at its k-points, surface states and underside included, so they aren't the material's own. Where a molecule has no bound empty level, its LUMO is a state of its box. The dipole is the whole cell's, and is positive where its positive end is on top. A bond is called parted once it's over a fifth longer than at first, so its atoms can still be bonded neighbours.", "in_order": [{"state": "the surface before the step", "is": "a minimum", "bonded_neighbours_Å": {"Sc23": "F70 1.92, F97 1.98, F98 1.99, F99 1.99, F92 1.99", "F115": "Sc30 1.83"}, "bader_charges_e": {"Sc23": 2.27, "F115": -0.69}, "gap_eV": {"r²SCAN+rVV10": 5.96, "HSE06-D3(BJ)": 7.66}, "band_edges_from_the_vacuum_eV": {"r²SCAN+rVV10": {"highest_filled": -10.08, "lowest_empty": -4.12}, "HSE06-D3(BJ)": {"highest_filled": -11.18, "lowest_empty": -3.52}}, "dipole_e_Å": 0.01}, {"state": "the arriving gas", "is": "a molecule of TiCl₄", "lengths_Å": {"Ti121–Cl124": 2.17}, "bonded_neighbours_Å": {"Ti121": "Cl122 2.17, Cl125 2.17, Cl124 2.17, Cl123 2.17", "Cl124": "Ti121 2.17"}, "bader_charges_e": {"Ti121": 2.03, "Cl124": -0.51}, "homo_lumo_gap_eV": {"r²SCAN+rVV10": 4.07, "HSE06-D3(BJ)": 5.11}}, {"state": "the adsorbed complex", "is": "a minimum off the path, the lowest that was found with the gas whole, which may lie at another site", "energy_eV": -1.74, "lengths_Å": {"Ti121–Cl124": 2.2, "Ti121–F115": 2.07, "Ti121–F111": 2.07}, "bonded_neighbours_Å": {"F111": "Sc22 1.99, Ti121 2.07", "F115": "Sc30 1.98, Ti121 2.07", "Ti121": "F115 2.07, F111 2.07, Cl125 2.20, Cl124 2.20, Cl123 2.39, Cl122 2.39", "Cl124": "Ti121 2.20"}, "bader_charges_e": {"F111": -0.76, "F115": -0.76, "Ti121": 2.19, "Cl124": -0.47, "sum over the atoms from the gas": 0.03}, "gap_eV": {"r²SCAN+rVV10": 2.9, "HSE06-D3(BJ)": 3.98}, "dipole_e_Å": 0.16, "other_bonds_since_the_reactants": "Sc23–Cl122, Sc29–Cl123 and F111–Ti121 formed"}, {"state": "the path's start", "is": "a minimum", "energy_eV": -1.52, "lengths_Å": {"Cl124–Sc23": 2.7, "Ti121–F115": 2.0, "Ti121–Cl124": 2.33}, "other_bonds_since_the_reactants": "Sc29–Cl123 formed"}, {"state": "saddle 1", "is": "a saddle", "energy_eV": -1.17, "lengths_Å": {"Cl124–Sc23": 2.66, "Ti121–F115": 1.93, "Ti121–Cl124": 2.45}, "angles_deg": {"Ti121–Cl124–Sc23": 134, "Cl124–Ti121–F115": 79}, "imaginary_wavenumber_per_cm": 19, "bonded_neighbours_Å": {"Sc23": "F70 1.98, F97 2.00, F99 2.01, F98 2.01, F92 2.06, Cl124 2.66", "F115": "Ti121 1.93, Sc30 2.03", "Ti121": "F115 1.93, Cl125 2.16, Cl122 2.21, Cl123 2.26, Cl124 2.45", "Cl124": "Ti121 2.45, Sc23 2.66"}, "bader_charges_e": {"Sc23": 2.26, "F115": -0.73, "Ti121": 2.13, "Cl124": -0.65}, "gap_eV": {"r²SCAN+rVV10": 3.14, "HSE06-D3(BJ)": 4.18}, "dipole_e_Å": 0.28, "other_bonds_since_the_reactants": "Sc29–Cl123 formed"}, {"state": "intermediate 1", "is": "a minimum", "energy_eV": -1.2, "lengths_Å": {"Cl124–Sc23": 2.7, "Ti121–F115": 1.93, "Ti121–Cl124": 2.45}, "bonded_neighbours_Å": {"Sc23": "F70 1.97, F97 2.00, F99 2.01, F98 2.01, F92 2.07, Cl124 2.70", "F115": "Ti121 1.93, Sc30 2.03", "Ti121": "F115 1.93, Cl125 2.15, Cl122 2.21, Cl123 2.30, Cl124 2.45", "Cl124": "Ti121 2.45, Sc23 2.70"}, "bader_charges_e": {"Sc23": 2.26, "F115": -0.72, "Ti121": 2.14, "Cl124": -0.65}, "gap_eV": {"r²SCAN+rVV10": 3.13, "HSE06-D3(BJ)": 4.2}, "dipole_e_Å": 0.23, "other_bonds_since_the_reactants": "Sc29–Cl123 formed"}, {"state": "saddle 2", "is": "a saddle", "energy_eV": -0.94, "lengths_Å": {"Cl124–Sc23": 2.61, "Ti121–F115": 1.8, "Ti121–Cl124": 3.26}, "angles_deg": {"Ti121–Cl124–Sc23": 152, "Cl124–Ti121–F115": 60}, "imaginary_wavenumber_per_cm": 26, "bonded_neighbours_Å": {"Sc23": "F70 1.98, F97 2.00, F99 2.00, F98 2.05, F92 2.08, Cl124 2.61", "F115": "Ti121 1.80, Sc30 2.30", "Ti121": "F115 1.80, Cl122 2.15, Cl125 2.15, Cl123 2.22", "Cl124": "Sc23 2.61, Sc30 2.68"}, "bader_charges_e": {"Sc23": 2.26, "F115": -0.67, "Ti121": 2.13, "Cl124": -0.72}, "gap_eV": {"r²SCAN+rVV10": 3.02, "HSE06-D3(BJ)": 4.11}, "dipole_e_Å": 0.73, "other_bonds_since_the_reactants": "Sc29–Cl123 and Sc30–Cl124 formed, and Sc30–F115 parted"}, {"state": "the path's end", "is": "a minimum", "energy_eV": -0.95, "lengths_Å": {"Cl124–Sc23": 2.57, "Ti121–F115": 1.78, "Ti121–Cl124": 3.76}, "bonded_neighbours_Å": {"Sc23": "F70 1.98, F97 2.00, F99 2.00, F98 2.05, F92 2.08, Cl124 2.57", "F115": "Ti121 1.78, Sc30 2.39", "Ti121": "F115 1.78, Cl122 2.14, Cl125 2.15, Cl123 2.22", "Cl124": "Sc23 2.57, Sc30 2.64"}, "bader_charges_e": {"Sc23": 2.25, "F115": -0.66, "Ti121": 2.13, "Cl124": -0.71}, "gap_eV": {"r²SCAN+rVV10": 2.87, "HSE06-D3(BJ)": 3.97}, "dipole_e_Å": 0.82, "other_bonds_since_the_reactants": "Sc29–Cl123 and Sc30–Cl124 formed, and Sc30–F115 parted"}, {"state": "the surface after the step", "is": "a minimum", "lengths_Å": {"Cl124–Sc23": 2.66}, "bonded_neighbours_Å": {"Sc23": "F70 1.98, F97 1.99, F99 2.00, F98 2.05, F92 2.08, Cl124 2.66", "Cl124": "Sc30 2.51, Sc23 2.66"}, "bader_charges_e": {"Sc23": 2.26, "Cl124": -0.7}, "gap_eV": {"r²SCAN+rVV10": 4.98, "HSE06-D3(BJ)": 6.32}, "band_edges_from_the_vacuum_eV": {"r²SCAN+rVV10": {"highest_filled": -8.9, "lowest_empty": -3.91}, "HSE06-D3(BJ)": {"highest_filled": -9.6, "lowest_empty": -3.28}}, "dipole_e_Å": 0.2, "other_bonds_since_the_reactants": "Sc30–Cl124 formed"}, {"state": "the leaving gas", "is": "a molecule of TiCl₃F", "lengths_Å": {"Ti121–F115": 1.74}, "bonded_neighbours_Å": {"F115": "Ti121 1.74", "Ti121": "F115 1.74, Cl125 2.18, Cl122 2.18, Cl123 2.18"}, "bader_charges_e": {"F115": -0.59, "Ti121": 2.13}, "homo_lumo_gap_eV": {"r²SCAN+rVV10": 4.17, "HSE06-D3(BJ)": 5.21}}]}, "structures": {"about": "Positions in Å of the reacting groups and the atoms that hold them, with the vacuum along +z. The minima and saddles are r²SCAN+rVV10's. The slab is periodic in its plane, so two bonded atoms may be printed a cell apart.", "the path's start": "Sc23 8.93 1.27 15.97; Sc29 13.98 3.78 15.97; Sc30 12.72 -0.01 16.11; F70 8.73 1.31 14.02; F92 10.83 0.57 15.72; F97 9.55 3.16 15.98; F98 7.06 1.87 16.29; F99 8.31 -0.62 16.14; F115 12.39 0.65 17.96; Ti121 11.76 1.91 19.38; Cl122 12.47 0.49 20.85; Cl123 13.47 3.27 18.58; Cl124 9.65 1.36 18.58; Cl125 11.01 3.42 20.75", "saddle 1": "Sc23 8.98 1.30 16.02; Sc29 13.96 3.80 16.01; Sc30 12.72 -0.07 16.10; F70 8.75 1.23 14.05; F92 10.87 0.55 15.68; F97 9.50 3.22 15.80; F98 7.08 1.89 16.30; F99 8.36 -0.59 16.25; F115 12.35 0.14 18.08; Ti121 12.37 1.66 19.28; Cl122 14.40 0.97 19.78; Cl123 13.04 3.71 18.63; Cl124 10.08 1.76 18.40; Cl125 11.60 1.79 21.29", "saddle 2": "Sc23 9.06 1.22 15.92; Sc29 14.02 3.80 15.96; Sc30 12.55 0.02 16.14; F70 8.66 1.40 13.99; F92 10.85 0.51 15.15; F97 9.57 3.15 16.03; F98 7.14 1.82 16.31; F99 8.36 -0.65 16.07; F115 13.44 0.20 18.26; Ti121 13.49 1.53 19.48; Cl122 15.49 1.33 20.25; Cl123 13.43 3.61 18.70; Cl124 10.72 0.88 17.90; Cl125 12.17 1.29 21.16", "the path's end": "Sc23 9.07 1.21 15.91; Sc29 14.05 3.80 15.94; Sc30 12.54 0.04 16.14; F70 8.66 1.44 13.98; F92 10.88 0.58 15.11; F97 9.61 3.13 16.09; F98 7.15 1.82 16.33; F99 8.34 -0.66 15.96; F115 13.49 0.35 18.31; Ti121 13.89 1.57 19.55; Cl122 15.84 1.07 20.29; Cl123 13.95 3.63 18.74; Cl124 10.64 0.68 17.87; Cl125 12.49 1.49 21.17", "the deeper bound state": "Sc23 9.11 1.21 15.93; Sc27 16.46 -1.23 15.97; Sc29 14.06 3.82 15.97; Sc30 12.56 0.07 16.10; F70 8.62 1.43 14.01; F92 10.87 0.63 15.08; F97 9.59 3.14 16.13; F98 7.11 1.86 16.40; F99 8.34 -0.62 16.06; F113 17.11 2.17 18.06; F115 14.01 0.67 18.43; Ti121 15.56 1.41 18.88; Cl122 14.58 3.52 18.53; Cl123 15.72 1.50 21.02; Cl124 10.80 0.68 17.85; Cl125 16.62 -0.65 18.55"}, "run_times": ["search for a molecule's low forms with the learned potential OrbMol-v2, 2 runs (5 atoms): 14 to 16 s each on 8 vCPUs (AMD EPYC).", "search for the step's paths with the learned potential PET-MAD and D3(BJ) (125 atoms): 7,024 s on 16 vCPUs (AMD EPYC).", "r²SCAN+rVV10 relaxation, with the learned potential PET-MAD choosing the steps, 12 runs (120 to 125 atoms): 49 to 273 s each on 16 vCPUs (AMD EPYC, Intel Xeon).", "r²SCAN+rVV10 single point, with a search for lower electronic states, 17 runs (120 to 125 atoms): 88 to 411 s each on 16 vCPUs (AMD EPYC, Intel Xeon).", "r²SCAN+rVV10 relaxation of a molecule in the DFT code, with the learned potential PET-MAD choosing the steps, 3 runs (5 atoms): 20 to 82 s each on 8 vCPUs (AMD EPYC, Intel Xeon).", "r²SCAN+rVV10 single point of a molecule in the DFT code, with a search for lower electronic states, 5 runs (5 atoms): 30 to 81 s each on 8 vCPUs (AMD EPYC, Intel Xeon).", "r²SCAN+rVV10 search for saddles and their ends in the DFT code, with the learned potential PET-MAD choosing the steps (125 atoms): 2,934 s on 16 vCPUs (AMD EPYC).", "rev-vdW-DF2 single point of a molecule in the DFT code, with a search for lower electronic states, 4 runs (5 atoms): 15 to 45 s each on 8 vCPUs (AMD EPYC, Intel Xeon).", "RPBE single point of a molecule in the DFT code, with a search for lower electronic states, 4 runs (5 atoms): 8 to 16 s each on 8 vCPUs (AMD EPYC, Intel Xeon).", "HSE06-D3(BJ) single point of a molecule in the DFT code, with a search for lower electronic states, 2 runs (5 atoms): 21 to 35 s each on 8 vCPUs (AMD EPYC, Intel Xeon).", "ωB97M-V single point of a molecule in the DFT code, with a search for lower electronic states, 2 runs (5 atoms): 53 to 74 s each on 8 vCPUs (AMD EPYC, Intel Xeon).", "rev-vdW-DF2 single point, with a search for lower electronic states, 5 runs (120 to 125 atoms): 55 to 143 s each on 16 vCPUs (AMD EPYC, Intel Xeon).", "RPBE single point, with a search for lower electronic states, 5 runs (120 to 125 atoms): 38 to 86 s each on 16 vCPUs (AMD EPYC, Intel Xeon).", "HSE06-D3(BJ) single point, with a search for lower electronic states, 2 runs (120 to 125 atoms): 437 to 1,468 s each on 16 vCPUs (AMD EPYC, Intel Xeon).", "ωB97M-V single point, with a search for lower electronic states, 2 runs (120 to 125 atoms): 2,180 to 3,186 s each on 16 vCPUs (Intel Xeon).", "rev-vdW-DF2 single points on 5 structures in the DFT code, with a search for lower electronic states (125 atoms): 924 s on 16 vCPUs (Intel Xeon).", "RPBE single points on 5 structures in the DFT code, with a search for lower electronic states (125 atoms): 803 s on 16 vCPUs (Intel Xeon).", "HSE06-D3(BJ) single points on 5 structures in the DFT code, with a search for lower electronic states (125 atoms): 3,465 s on 16 vCPUs (AMD EPYC).", "ωB97M-V single points on 5 structures in the DFT code, with a search for lower electronic states (125 atoms): 16,544 s on 16 vCPUs (Intel Xeon).", "r²SCAN+rVV10 force constants by finite differences in the DFT code, 7 runs (120 to 125 atoms): 700 to 2,689 s each on 16 vCPUs (AMD EPYC, Intel Xeon, Intel Xeon Platinum 8259CL).", "r²SCAN+rVV10 force constants by finite differences in the DFT code, 2 runs (5 atoms): 97 to 267 s each on 8 vCPUs (AMD EPYC, Intel Xeon).", "HSE06-D3(BJ) single point, with a search for lower electronic states, 2 runs (120 to 125 atoms): 24 to 25 s each on one H100.", "ωB97M-V single point, with a search for lower electronic states (125 atoms): 58 s on one H100.", "search for bound states with the learned potential PET-MAD and D3(BJ) (125 atoms): 285 s on 16 vCPUs (AMD EPYC).", "ωB97M-V single point, with a search for lower electronic states, 2 runs (120 atoms): 54 to 58 s each on one H200.", "search for low forms with the learned potential PET-MAD and D3(BJ) (120 atoms): 970 s on 16 vCPUs (AMD EPYC).", "HSE06-D3(BJ) single point, with a search for lower electronic states (120 atoms): 16 s on one H200.", "r²SCAN+rVV10 relaxation of a molecule in the DFT code, with the learned potential OrbMol-v2 choosing the steps, 2 runs (5 atoms): 15 to 17 s each on 16 vCPUs (AMD EPYC).", "HSE06-D3(BJ) single point of a molecule in the DFT code, with a search for lower electronic states (5 atoms): 10 s on one H100.", "ωB97M-V single point of a molecule in the DFT code, with a search for lower electronic states, 2 runs (5 atoms): 13 to 16 s each on one H200.", "HSE06-D3(BJ) single point of a molecule in the DFT code, with a search for lower electronic states (5 atoms): 14 s on one H200."]}